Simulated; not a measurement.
{"formula": "La2AgIn7", "space_group": "P4mm", "property": "electric field gradients and quadrupole couplings", "method": {"name": "r²SCAN", "program": "dft", "known_error": "In our tests on 74 crystals, 83 quadrupole couplings of various elements lay typically 10% from the measured ones, and within 25% four times in five, though small ones can be far off."}, "notes": ["The gradients are for atoms at rest. Vzz is the tensor's principal value of largest size. A coupling is the size of eQVzz/h, for the isotope's tabulated quadrupole moment Q (Stone, IAEA, INDC(NDS)-0833, 2021). A site's number counts its element's sites in the structure's order.", "Spin–orbit coupling is left out, which can move the gradients at and beside In. In our tests it moved some heavy elements' by next to nothing, and Bi's in Bi₂Se₃ by over half."], "caution": "Some of these results are doubtful; see the notes after them.", "structure": {"cell": {"a": 4.739, "c": 11.901}, "sites": [["La", "1a", 0, 0, 0], ["La", "1b", 0.5, 0.5, 0.4936], ["Ag", "1a", 0, 0, 0.3753], ["In", "1a", 0, 0, 0.5957], ["In", "1b", 0.5, 0.5, 0.1106], ["In", "1b", 0.5, 0.5, 0.8824], ["In", "2c", 0.5, 0, 0.2556], ["In", "2c", 0.5, 0, 0.7417]], "relaxed_in": "r²SCAN", "starting_structure": "a guess, made by putting other elements into a known structure and scaling its cell"}, "values": {"sites": {"La1": {"Vzz_1e21_V_per_m2": 4.2, "asymmetry": 0.0, "isotope": "139La", "quadrupole_coupling_size_MHz": 20.9, "highest_NQR_line_MHz": 4.48}, "La2": {"Vzz_1e21_V_per_m2": 4.86, "asymmetry": 0.0, "isotope": "139La", "quadrupole_coupling_size_MHz": 24.2, "highest_NQR_line_MHz": 5.18}, "Ag": {"Vzz_1e21_V_per_m2": -0.52, "asymmetry": 0.0}, "In1": {"Vzz_1e21_V_per_m2": -3.76, "asymmetry": 0.0, "Vzz_axis": "along c (towards a neighbouring Ag)", "isotope": "115In", "quadrupole_coupling_size_MHz": 70.2, "highest_NQR_line_MHz": 11.7}, "In2": {"Vzz_1e21_V_per_m2": 1.14, "asymmetry": 0.0, "Vzz_axis": "along c (towards a neighbouring In)", "isotope": "115In", "quadrupole_coupling_size_MHz": 21.3, "highest_NQR_line_MHz": 3.55}, "In3": {"Vzz_1e21_V_per_m2": -0.4, "asymmetry": 0.0, "Vzz_axis": "along c (towards a neighbouring In)", "isotope": "115In", "quadrupole_coupling_size_MHz": 7.39, "highest_NQR_line_MHz": 1.23}, "In4": {"Vzz_1e21_V_per_m2": 8.21, "asymmetry": 0.99, "isotope": "115In", "quadrupole_coupling_size_MHz": 153, "highest_NQR_line_MHz": 23.4}, "In5": {"Vzz_1e21_V_per_m2": -8.73, "asymmetry": 0.02, "Vzz_axis": "along c", "isotope": "115In", "quadrupole_coupling_size_MHz": 163, "highest_NQR_line_MHz": 27.2}}}, "ground_state": {"method": "r²SCAN", "program": "dft", "energy_above_hull_meV_per_atom": 64, "magnetic_order": "none"}, "notes_on_the_results": {"notes": ["At In2, a coarser mesh of k-points changes the gradient by 10%.", "At In3, a coarser mesh of k-points changes the gradient by 17%.", "By Löwdin's projections, In1's p orbital along the axis of Vzz holds 0.83 electrons, and the two across it 0.75 each on average; In4's p orbital along the axis of Vzz holds 0.62 electrons, and the two across it 0.80 each on average; In5's p orbital along the axis of Vzz holds 0.78 electrons, and the two across it 0.62 each on average. These counts move charge from anions to cations, so they compare only between sites with like neighbours, and to about 0.03 electron. In our tests an imbalance of under 0.2 electron followed the gradient poorly.", "At La1, La2 and Ag, a coarser mesh of k-points may change the gradient by up to a quarter, or by 0.04 × 10²¹ V/m² where it is small.", "Where the asymmetry is near 1, Vzz's sign and axis say little."]}, "run_times": {"this_property": ["r²SCAN single point with electric field gradients, 2 runs (10 atoms): 18 s (726 k-points) and 25 s (1,440 k-points) on 16 vCPUs (AMD EPYC).", "r²SCAN single point (10 atoms, 384 k-points): 47 s on 4 vCPUs (AMD EPYC).", "Together these used 15 vCPU-minutes."]}}